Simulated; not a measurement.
{"formula": "BOS", "space_group": "P1", "property": "Seebeck coefficient against doping and temperature", "of": {"carriers": "holes"}, "method": {"name": "Boltzmann equation at a constant relaxation time, on r²SCAN's bands with spin–orbit coupling and without rVV10", "program": "The DFT code and BoltzTraP2 26.3.1", "known_error": "In our only tests with gaps over 1 eV in r²SCAN, on three oxides and TiCoSb, whose gaps reach 2.2 eV, it fell short of all 14 measured coefficients, typically by a third."}, "notes": ["BoltzTraP2 interpolated the bands from 753 k-points that symmetry leaves distinct, and misses further points near the edges by about 2 meV.", "Each mass is that of one parabolic band with as many holes and the same conductivity or Seebeck coefficient.", "While one sign of carrier conducts, the coefficient depends on how the relaxation time changes with energy, and not on its length. The second set of values has scattering in proportion to the density of states, which in doped crystals missed measurements by more, nearly always falling short, and sometimes had the wrong sign.", "The highest power factor is sought among the dopings of 10¹⁷ to 10²¹ per cm³ that give the coefficient the carriers' own sign, and leave the Fermi level within 0.5 eV of the gap.", "Doping only moves the Fermi level in the static crystal's bands, which is crude at 10²¹ per cm³. Phonon drag and polarons are left out, and whether the crystal can be so doped or so heated isn't calculated.", "The remaining notes are on the crystal's structure and ground state.", "The gap in r²SCAN+rVV10 is typically 20 to 30% too narrow, by our tests."], "caution": "Some of these results are doubtful; see the notes after them.", "structure": {"cell": {"a": 4.812, "b": 4.706, "c": 5.121, "alpha": 68.97, "beta": 62.82, "gamma": 60.17}, "sites": [["B", "1a", 0, 0, 0], ["B", "1a", 0.4786, 0.0149, 0.0119], ["O", "1a", 0.2384, 0.8828, 0.1325], ["O", "1a", 0.7378, 0.8992, 0.1175], ["S", "1a", 0.0418, 0.3158, 0.6628], ["S", "1a", 0.4351, 0.3567, 0.6954]], "relaxed_in": "r²SCAN+rVV10", "starting_structure": "a calculated one from the Alexandria database"}, "values": {"net_doping_per_cm3": [1e+18, 1e+19, 1e+20, 1e+21], "seebeck_coefficient_microvolt_per_K": {"300 K": [491, 295, 123, 37], "600 K": [586, 389, 201, 71], "900 K": [632, 446, 254, 99]}, "seebeck_coefficient_with_scattering_by_density_of_states_microvolt_per_K": {"300 K": [436, 244, 84, 8], "600 K": [528, 331, 147, 27], "900 K": [578, 383, 192, 47]}, "seebeck_coefficient_by_axis_microvolt_per_K": {"best conducting": {"300 K": [491, 296, 124, 38], "600 K": [587, 390, 203, 73], "900 K": [623, 449, 257, 102]}, "second": {"300 K": [491, 296, 124, 40], "600 K": [588, 391, 204, 75], "900 K": [647, 450, 259, 103]}, "third": {"300 K": [487, 291, 118, 20], "600 K": [575, 377, 188, 43], "900 K": [623, 426, 232, 67]}}, "conductivity_over_relaxation_time_1e18_per_ohm_m_s": {"300 K": [0.031, 0.31, 3.0, 24], "600 K": [0.029, 0.29, 2.8, 23], "900 K": [0.027, 0.27, 2.6, 22]}, "conductivity_over_relaxation_time_by_axis_1e18_per_ohm_m_s": {"best conducting": {"300 K": [0.043, 0.43, 4.1, 35], "600 K": [0.041, 0.4, 4.0, 34], "900 K": [0.039, 0.38, 3.8, 33]}, "second": {"300 K": [0.035, 0.35, 3.4, 29], "600 K": [0.033, 0.33, 3.3, 29], "900 K": [0.032, 0.31, 3.1, 27]}, "third": {"300 K": [0.014, 0.14, 1.3, 8.1], "600 K": [0.013, 0.13, 1.2, 7.5], "900 K": [0.011, 0.11, 1.0, 6.9]}}, "undoped_seebeck_coefficient_microvolt_per_K": {"900 K": -474}, "undoped_seebeck_coefficient_with_scattering_by_density_of_states_microvolt_per_K": {"900 K": 83}, "undoped_seebeck_coefficient_by_axis_microvolt_per_K": {"best conducting": {"900 K": -714}, "second": {"900 K": 873}, "third": {"900 K": 788}}, "undoped_conductivity_over_relaxation_time_1e18_per_ohm_m_s": {"900 K": 0.0047}, "undoped_conductivity_over_relaxation_time_by_axis_1e18_per_ohm_m_s": {"best conducting": {"900 K": 0.012}, "second": {"900 K": 0.0016}, "third": {"900 K": 0.00057}}, "undoped_carriers_of_each_sign_per_cm3": {"900 K": 4.9e+16}, "fermi_level_below_the_valence_band_top_eV": {"300 K": [-0.08, -0.02, 0.07, 0.31], "600 K": [-0.22, -0.1, 0.04, 0.3], "900 K": [-0.39, -0.21, -0.01, 0.28]}, "conductivity_mass_in_electron_masses": {"300 K": [0.92, 0.92, 0.95, 1.2], "600 K": [0.98, 0.98, 1.0, 1.2], "900 K": [1.0, 1.1, 1.1, 1.3]}, "seebeck_mass_in_electron_masses": {"300 K": [0.98, 0.98, 1.0, 1.2], "600 K": [1.0, 1.0, 1.0, 1.2], "900 K": [1.1, 1.1, 1.1, 1.2]}, "highest_power_factor_over_relaxation_time_1e10_W_per_m_K2_s": {"300 K": 4.5, "600 K": 13, "900 K": 23}, "doping_at_that_power_factor_per_cm3": {"300 K": 9e+19, "600 K": 3e+20, "900 K": 5e+20}, "seebeck_coefficient_at_that_power_factor_microvolt_per_K": {"300 K": 130, "600 K": 126, "900 K": 134}, "gap_of_these_bands_eV": 1.38}, "ground_state": {"method": "r²SCAN+rVV10", "program": "dft", "energy_above_hull_meV_per_atom": 86, "magnetic_order": "none"}, "notes_on_the_results": {"notes": ["The undoped crystal's own electrons and holes change the coefficient by 10 μV/K or more up to 10¹⁸ per cm³ at 900 K, and the second set's often at heavier doping and lower temperature too. Those values hang on the gap, and on giving electrons and holes the same relaxation time. r²SCAN usually makes a gap too narrow. HSE06 gives these bands a gap of 2.17 eV.", "The bands have a gap of 1.38 eV, against a gap of 1.38 eV without spin–orbit coupling.", "Within 0.3 eV of their top, the valence bands have maxima at the zone-boundary point k = (0, 0.5, 0.5) (one valley). Here k is in the reciprocal axes of the conventional cell. Valleys with a barrier of under 15 meV between them count as one.", "The undoped values hang on the gap, and the coefficient above all on the assumption that electrons and holes have the same relaxation time. At 900 K the two sets disagree even in its sign, so the bands alone don't settle it. At 900 K they hold only for a perfect crystal, since a real one's defects can outnumber so few carriers. At 300 and 600 K the gap is too wide for the sums to give them.", "The values without an axis are for grains of all orientations side by side. In so low a symmetry the axes are the conductivity's principal ones, which are found anew at each doping and temperature. It can conduct under 5% as well along the third as it does at best, so the coefficient there is of little use, and a few carriers of the other sign can set it."]}, "run_times": {"this_property": ["r²SCAN single point, 2 runs (6 atoms): 8 s (100 k-points) and 17 s (448 k-points) on 4 vCPUs (AMD EPYC).", "r²SCAN single point with band energies, 3 runs (6 atoms, 100 k-points): from 9 s (bands at 30 k-points) to 20 s (bands at 374 k-points) on 4 vCPUs (AMD EPYC), summing to 42 s.", "r²SCAN+SOC single point with band energies, 3 runs (6 atoms, 100 k-points): from 10 s (bands at 226 k-points) to 16 s (bands at 302 k-points) on 16 vCPUs, summing to 40 s.", "BoltzTraP2, band interpolation and Boltzmann transport (6 atoms, 4 bands, 753 irreducible k-points): 21 s on 4 vCPUs (AMD EPYC).", "BoltzTraP2, band interpolation and search for valleys (6 atoms, 4 bands, 753 irreducible k-points): 18 s on 4 vCPUs (AMD EPYC).", "Together these used 18 vCPU-minutes."]}}